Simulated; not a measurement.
{"material": "amorphous In₅₀Si₃₀W₂₀ oxide", "nominal_atomic_percent": {"In": 16.95, "O": 66.1, "Si": 10.17, "W": 6.78}, "how_its_cells_were_made": "The learned potential PET-MAD-S 1.6 cooled 6 melts of about 100 atoms (starting temperature 3500 to 4000 K) at 77 to 89 K/ps, with its pressure corrected to DFT's, to 45% of their starting temperature, and then to 300 K in a few ps. VASP, in r²SCAN+rVV10 without spin, then relaxed each glass's atoms and volume at 0 K. Springs kept the hot anions from pairing. So fast a quench leaves more disorder than a real glass has, and the composition may really crystallise or unmix.", "cell": "Number 3 of 5. One cell's values scatter about the glass's.", "atoms_in_the_cell": {"In": 18, "O": 67, "Si": 11, "W": 6}, "structure": {"method": "A learned potential's quench, last relaxed in r²SCAN+rVV10 by our DFT code.", "cubic_cell_side_angstrom": 11.081, "positions_angstrom": {"In": [[4.05, 3.26, 8.23], [7.99, 4.93, 0.3], [0.6, 9.61, 2.88], [6.67, 0.38, 4.79], [9.69, 0.43, 5.45], [1.4, 6.9, 5.69], [7.48, 2.94, 6.86], [0.61, 1.69, 0.51], [1.44, 1.53, 3.53], [8.18, 7.7, 9.4], [5.39, 4.88, 2.35], [0.09, 4.6, 2.99], [7.93, 6.01, 5.15], [3.68, 7.46, 8.33], [9.33, 9.98, 0.57], [8.25, 0.04, 8.46], [4.92, 6.08, 5.47], [1.84, 9.33, 10.91]], "O": [[10.41, 4.14, 8.57], [0.16, 8.21, 0.24], [4.17, 5.59, 0.84], [8.54, 2.2, 8.64], [2.35, 3.87, 9.31], [5.24, 1.34, 0.38], [8.24, 10.09, 4.55], [9.06, 7.49, 4.4], [3.35, 7.13, 6.3], [3.56, 9.74, 8.05], [0.14, 3.03, 4.5], [5.22, 10.49, 2.02], [7.13, 8.53, 2.74], [4.09, 4.0, 6.12], [2.63, 1.86, 0.34], [5.69, 7.89, 8.15], [5.28, 8.01, 0.77], [6.7, 5.34, 6.87], [9.33, 3.52, 10.87], [9.53, 1.62, 1.69], [10.04, 7.43, 8.44], [5.72, 10.08, 6.49], [3.13, 7.58, 10.31], [6.14, 3.49, 8.47], [6.18, 10.9, 8.96], [8.62, 1.97, 4.28], [3.93, 1.33, 9.19], [4.64, 0.55, 4.27], [6.15, 2.47, 5.22], [7.54, 11.08, 0.49], [7.82, 0.86, 6.53], [0.37, 10.67, 0.97], [6.45, 7.67, 5.6], [6.96, 3.5, 1.58], [10.9, 1.76, 9.75], [1.24, 4.2, 7.0], [0.15, 5.45, 4.99], [4.51, 1.42, 6.84], [0.15, 6.27, 1.94], [2.54, 10.9, 2.79], [6.3, 5.18, 4.2], [2.89, 7.89, 1.66], [4.08, 9.02, 3.78], [0.98, 2.94, 2.11], [1.57, 6.46, 8.12], [3.77, 6.36, 3.66], [0.68, 5.62, 10.54], [0.15, 0.06, 4.19], [6.84, 1.21, 2.67], [9.4, 9.77, 9.58], [9.65, 9.19, 2.51], [3.49, 10.46, 10.85], [9.01, 4.33, 6.08], [4.2, 3.35, 3.38], [1.63, 8.05, 3.87], [2.6, 1.92, 5.16], [4.56, 5.44, 8.55], [6.96, 6.21, 1.55], [7.89, 8.94, 7.59], [7.17, 5.77, 9.52], [9.37, 6.43, 10.99], [1.09, 9.41, 8.94], [10.49, 2.08, 6.67], [9.11, 4.21, 2.82], [0.38, 8.54, 6.41], [7.76, 8.43, 0.2], [10.08, 10.61, 7.29]], "Si": [[10.86, 6.66, 0.44], [3.93, 7.14, 0.58], [8.49, 8.77, 3.6], [4.08, 10.53, 3.18], [6.25, 0.46, 1.3], [3.77, 0.95, 10.83], [3.14, 7.78, 3.28], [6.16, 5.16, 8.4], [9.75, 2.85, 9.49], [6.44, 8.61, 6.91], [6.78, 7.81, 1.32]], "W": [[8.35, 2.55, 2.58], [4.28, 2.58, 4.96], [10.75, 9.04, 7.97], [1.03, 4.95, 8.89], [4.74, 11.04, 7.93], [10.8, 3.72, 6.1]]}}, "density": {"method": "The volume that VASP's r²SCAN+rVV10 gave after the learned potential's quench.", "known_error": "It was 4% from the measured density (root mean square) in 45 oxide glasses and dense films.", "g_per_cm3": 5.55}, "thermal_conductivity": {"method": "Calculated by the harmonic theory of Allen and Feldman, in r²SCAN+rVV10 without spin, by our plane-wave PAW DFT code. That relaxed the cell's atoms again at its volume, to 0.003 eV/Å, and found its force constants by perturbation theory, at 500 eV and Γ. They were interpolated to 4×4×4 wavevectors, with the long-ranged forces of the Born charges. A mode's diffusivity sums its couplings to the others by the heat flux, and we gave that sum's delta function a Gaussian's standard deviation of 1.1 meV, which is four spacings of the lower half of the modes. The modes have Bose–Einstein statistics, and the structure is frozen at every temperature. Anharmonicity, the long free paths of sound waves, any electrons' heat and a film's interfaces are left out.", "known_error": "It usually reads low, and it failed its check on films. For about 55 bulk oxide glasses at room temperature, it gave a median 0.8 of the measured value, and 0.65 to 1.1 for eight in ten. About a quarter of those were measured as diffusivities, which we multiplied by our own heat capacities. For 19 oxide and nitride films the median was 0.8 too, but that range was 0.5 to 1.6, and it predicted the changes between one laboratory's films no better than assuming none. In–Zn and In–Ga–Zn oxides read 0.45 to 0.75, and no oxide of Hf or Zr could be checked. Other temperatures are nearly unchecked, and the cold values can be much lower still, as Si₃N₄'s was at 100 K.", "cautions": ["Some of these results are doubtful; see the notes after them."], "at_300_k_w_per_m_k": 0.587, "along_x_y_and_z_at_300_k_w_per_m_k": [0.591, 0.572, 0.599], "by_temperature_w_per_m_k": {"100 K": 0.352, "150 K": 0.448, "200 K": 0.511, "250 K": 0.555, "300 K": 0.587, "400 K": 0.63, "500 K": 0.655, "600 K": 0.671}, "notes_on_the_results": {"cautions": ["In this cell, some interpolated modes away from Γ are imaginary, and are left out."]}}, "dielectric_response": {"method": "Perturbation theory in r²SCAN+rVV10 by our DFT code, on a shifted 2×2×2 mesh, with the ions' part from the harmonic modes at Γ. One soft mode can dominate that part in a cell.", "known_error": "These weren't themselves checked against measurements. In 356 oxide cells both constants were a median 2% above those of a method in VASP, whose static constant erred by about 25% against measured oxides. That one was 1.6 to 1.8 times too high for five of nine films with much La or Zr, and only 0.4 to 0.6 of the four highest measured constants, those of Nb₂O₅, SrTa₂O₆, LaLuO₃ and a bismuth borate.", "electronic_dielectric_constant": 3.54, "static_dielectric_constant": 12.2, "mean_born_charges_e": {"In": 3.38, "O": -1.93, "Si": 3.38, "W": 5.21}}, "notes_on_the_results": {"remarks": ["One melt gave no relaxation. The relaxation stalled."]}, "run_times": ["r²SCAN+rVV10 relaxation, perturbation theory with a field and Allen–Feldman sums in our DFT code (102 atoms): 533 s on 16 vCPUs (AMD EPYC)."]}